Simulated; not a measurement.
{"formula": "PrCrGe3", "space_group": "P6_3/mmc", "property": "magnetic ground state among collinear orders", "method": {"name": "r²SCAN", "program": "our DFT code", "known_error": "On metals of V to Ni other than oxides and halides in our tests, it told rightly whether a magnet has a net moment or is an antiferromagnet in 82 of 96, made strong magnets' net moments 14% too large on average, and gave moments to 13 of 22 that have no magnetic order. Its competing phases and elements may have used one too. Put on one zero, their energies agreed within 0.13 meV per atom in nine of ten, but about one magnetic run in fifty ended in another state."}, "notes": ["The moments are spins alone, and a site's is that within a sphere whose radius is about 0.4 of its atom's shortest bond.", "Pr is calculated as trivalent, with its 4f electrons held in the core, so their moment and levels are left out. Its PAW file is pslibrary's, regenerated with an added f projector that was set by agreement with VASP.", "r²SCAN puts the magnetic metals Cr, Fe and Co too low in energy beside many of their compounds, so one that has been made can seem unstable, most of all where that element is among its competing phases.", "r²SCAN can give a metal moments that are too large, or that the real one lacks, and can choose the wrong order."], "caution": "Some of these results are doubtful; see the notes after them.", "structure": {"cell": {"a": 6.173, "c": 5.908}, "sites": [["Pr", "2c", "1/3", "2/3", 0.25], ["Cr", "2a", 0, 0, 0], ["Ge", "6h", 0.8045, 0.609, 0.25]], "relaxed_in": "r²SCAN", "starting_structure": "a measured one from the Crystallography Open Database"}, "values": {"magnetic_order_without_4f_moments": "antiferromagnetic", "kind_of_order_is_decided_in_this_method": true, "net_moment_without_4f_moments_μB_per_formula_unit": 0.0, "site_moments_without_4f_moments_μB": {"Pr": [0.04, -0.04, 0.0], "Cr": [2.74, -2.74], "Ge": [0.07, -0.07, 0.0]}, "list_of_orders": [{"order": "the ground state's order (spins opposed in half of the Cr–Cr pairs at 2.93 Å and none at 6.15 Å)", "energy_meV_per_magnetic_atom": -52}, {"order": "parallel spins", "energy_meV_per_magnetic_atom": 0}, {"order": "spins opposed in half of the Cr–Cr pairs at 2.93 Å and 2/3 at 6.15 Å", "energy_meV_per_magnetic_atom": 18.0}, {"order": "spins opposed in all of the Cr–Cr pairs at 2.93 Å and none at 6.15 Å", "energy_meV_per_magnetic_atom": 21}]}, "measured": ["The measured magnetic order of its Cr atoms is ferromagnetic, by magnetic susceptibility, on a polycrystal, at low temperature (Sichelschmidt et al., arXiv:2109.09341, 2021).", "A real order can be non-collinear, or repeat over a longer distance than any of the few arrangements that are calculated."], "ground_state": {"method": "r²SCAN", "program": "our DFT code", "energy_above_hull_meV_per_atom": 46}, "notes_on_the_results": {"notes": ["By their coarse meshes of k-points, the list's energies can be several meV off.", "Spins are opposed in half of the Cr–Cr pairs at 2.95 Å. The spins form (001) layers 3.0 Å apart, two up and two down.", "This is the lowest state found from seven collinear starts. The list's distances and energies, per Cr, are from rougher runs with fewer k-points, on the structure relaxed from parallel spins. With the two compared states relaxed and with the full k-points, this state lies 59 meV per Cr below parallel spins. The list leaves out further states, from +67 up."]}}